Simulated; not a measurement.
{"material": "AlN with Mg on 25% of the cation sites and Ta on 12.5% of the cation sites, as a (0001) film at +2% biaxial strain", "series": ["AlN with 2n Mg on cation sites and n Ta on cation sites, in a cell of 48 formula units, as a film at +2% strain: the number n changes", "AlN with 12 Mg on cation sites and 6 Ta on cation sites, in a cell of 48 formula units, as a film: the strain changes"], "method": "Plane-wave PAW DFT in our DFT code, with static nuclei, in a neutral periodic cell of 48 formula units, Al30Mg12Ta6N48. Structures were searched with the learned potential PET-MAD, which also proposed the steps, and relaxed on r²SCAN+rVV10's forces at the k-point (¼, ¼, ¼). Values in r²SCAN, PBEsol and LDA are each relaxed again in that functional, on its own lattice, and HSE06's are single points on the r²SCAN+rVV10 structures. Energies, gaps and charges are taken on four k-points that include Γ, after a search for lower electronic states, which also tries spin in the main method, and in the others if the gap is narrow. A gap is between the last filled and the first empty level there, a defect's included. The smooth cutoff is centred at 570 eV, or 510 eV in HSE06. The film is a bulk cell with no surfaces, whose plane is held at this strain from the same composition's stress-free wurtzite phase (positive is tensile). Its height is free. The cations are in one fixed quasi-random arrangement. Coordinations are Hoppe's effective ones, with their weighted bond lengths. The layered structure is the wurtzite's own cell, relaxed with each column's mean buckling held at zero, so it needn't be a minimum. Two cells' levels are lined up by the mean electrostatic potential at their N atoms. There is no vibrational, surface or interface energy.", "known_errors": ["The checks against measurements give mean differences, for r²SCAN+rVV10 unless another method is named. Our marks were set beforehand. A value's is in brackets, and changes between compositions or stresses have to be within 50% of their size, with 80% going the right way.", "The lattice constant a, against AlScN and GaScN films: 0.8% off on 13 values (mark 1%); the changes are 31% off; 9 of 9 go the right way. This met our marks.", "The ratio c/a, against AlScN, AlBN, GaScN and ZnMgO films: 0.9% off on 20 values (mark 1.5%); the changes are 33% off; 12 of 12 go the right way. This met our marks.", "The HSE06 gap, against AlScN, AlBN, AlYN and ZnMgO films: 12% off on 13 values (mark 10%); the changes are 39% off; 7 of 8 go the right way. This missed our marks.", "The dopant's share past which rock salt is lower than wurtzite, against where it first appears in films: 33% off on 4 values (mark 25%). This missed our marks. It's 49% against 35 to 40% in AlScN, 37% against 58% in ZnMgO, and 19% against 30% in AlCrN.", "Other dopants weren't checked, nor the effects of vacancies or strain.", "VASP's r²SCAN+rVV10 differs by 1% on 7 energies (of 339 meV per formula unit on average).", "In undoped crystals, on 33 energies (of 350 meV per formula unit on average), the differences from the RPA are 3% for r²SCAN+rVV10, 5% for r²SCAN, 9% for PBEsol, 6% for LDA and 4% for HSE06.", "A doped cell's stress-free phases are searched twice, the second time harder. So a lower form may remain.", "Another quasi-random arrangement of the dopants changed 36 energies between phases by 5% on average, and 27 meV per formula unit at most."], "energy_over_the_wurtzite_phase_meV_per_formula_unit": {"layered hexagonal (held flat)": {"r²SCAN+rVV10": 102.6, "r²SCAN": 113.2, "PBEsol": 78.1, "LDA": 68.7, "HSE06": 107.5, "methods_agree_on_the_sign": "yes"}}, "lowest_of_these": {"r²SCAN+rVV10": "wurtzite", "r²SCAN": "wurtzite", "PBEsol": "wurtzite", "LDA": "wurtzite", "HSE06": "wurtzite"}, "changes": {"from": "AlN with Mg on 25% of the cation sites and Ta on 12.5% of the cation sites, as a (0001) film at 0% biaxial strain", "the layered hexagonal (held flat) phase's energy over the wurtzite phase's, in meV per formula unit": {"r²SCAN+rVV10": -123.2, "r²SCAN": -121.8, "PBEsol": -117.7, "LDA": -121.1, "HSE06": -121.3, "methods_agree_on_the_sign": "yes"}, "the wurtzite phase's gap, in eV": {"r²SCAN+rVV10": 0.11, "r²SCAN": 0.11, "PBEsol": 0.11, "LDA": 0.1, "HSE06": 0.1, "methods_agree_on_the_sign": "yes"}, "the wurtzite phase's last filled and first empty levels, in eV": {"HSE06": [-0.07, 0.03]}}, "phases": {"wurtzite": {"search": "PET-MAD relaxed 17 starts, of which 17 kept this phase, and r²SCAN+rVV10 refined 1.", "r²SCAN+rVV10": {"a_A": 3.282, "c_A": 4.94, "c_over_a": 1.505, "mean_u": 0.3961, "least_and_most_buckling_of_a_column_A": [0.33, 0.64], "volume_per_cation_site_A3": 23.04, "by_element": {"Al": {"coordination": 3.8, "bond_A": 1.911, "bader_charge_e": 2.49}, "Ta": {"coordination": 3.9, "bond_A": 1.958, "bader_charge_e": 2.52}, "Mg": {"coordination": 3.9, "bond_A": 2.061, "bader_charge_e": 1.7}, "N": {"coordination": 3.8, "bond_A": 1.947, "bader_charge_e": -2.3}}, "mean_stress_in_the_plane_GPa": 5.9}, "r²SCAN": {"a_A": 3.286, "c_A": 4.958}, "PBEsol": {"a_A": 3.291, "c_A": 4.93}, "LDA": {"a_A": 3.265, "c_A": 4.873}, "gap_eV": {"r²SCAN+rVV10": 2.02, "r²SCAN": 2.03, "PBEsol": 1.73, "LDA": 1.69, "HSE06": 2.85}}, "layered hexagonal (held flat)": {"r²SCAN+rVV10": {"a_A": 3.282, "c_A": 4.371, "c_over_a": 1.332, "mean_u": 0.5, "least_and_most_buckling_of_a_column_A": [0.0, 0.0], "volume_per_cation_site_A3": 20.39, "by_element": {"Al": {"coordination": 4.0, "bond_A": 1.897, "bader_charge_e": 2.52}, "Ta": {"coordination": 4.4, "bond_A": 1.974, "bader_charge_e": 2.53}, "Mg": {"coordination": 4.3, "bond_A": 2.025, "bader_charge_e": 1.7}, "N": {"coordination": 4.1, "bond_A": 1.934, "bader_charge_e": -2.32}}, "mean_stress_in_the_plane_GPa": -15.8}, "r²SCAN": {"a_A": 3.286, "c_A": 4.383}, "PBEsol": {"a_A": 3.291, "c_A": 4.368}, "LDA": {"a_A": 3.265, "c_A": 4.323}, "gap_eV": {"r²SCAN+rVV10": 0.98, "r²SCAN": 1.01, "PBEsol": 0.72, "LDA": 0.67, "HSE06": 1.66}, "last_filled_and_first_empty_levels'_shifts_from_the_wurtzite_phase_eV": {"HSE06": [0.4, -0.79]}}}, "r²SCAN+rVV10_structure_of_the_wurtzite_phase": {"cell_A": [[9.846, 0.0, 0.0], [0.0, 11.369, 0.0], [0.0, 0.0, 9.88]], "fractional_positions": {"Al": "0.9970 0.0019 0.9913; 0.1679 0.2506 0.9941; 0.9910 0.0015 0.5054; 0.1641 0.2566 0.5012; 0.9930 0.1679 0.7568; 0.1573 0.4197 0.7559; 0.9949 0.6643 0.2489; 0.1681 0.9242 0.2469; 0.9948 0.4883 0.5013; 0.9845 0.6592 0.7543; 0.1612 0.9274 0.7610; 0.3383 0.1675 0.2625; 0.5065 0.4083 0.2557; 0.5071 0.2504 0.4934; 0.3375 0.4884 0.9990; 0.5092 0.7525 0.9910; 0.5057 0.9287 0.2612; 0.5065 0.9168 0.7555; 0.8254 0.2503 0.9923; 0.6634 0.1612 0.2544; 0.6683 0.0009 0.5025; 0.8278 0.2523 0.5054; 0.6731 0.1623 0.7547; 0.8319 0.4162 0.7540; 0.6631 0.4950 0.9944; 0.8279 0.9195 0.2545; 0.6758 0.4928 0.5062; 0.8301 0.7544 0.5043; 0.6742 0.6620 0.7613; 0.8332 0.9192 0.7558", "Ta": "0.9992 0.1644 0.2411; 0.1604 0.7534 0.4881; 0.3328 0.1652 0.7388; 0.3322 0.6665 0.2361; 0.3311 0.6681 0.7624; 0.6742 0.6645 0.2393", "Mg": "0.1604 0.4173 0.2495; 0.9977 0.5003 0.0004; 0.1522 0.7587 0.9981; 0.3369 0.9991 0.0017; 0.5055 0.2522 0.0006; 0.3384 0.0020 0.4873; 0.5083 0.4167 0.7504; 0.3332 0.4877 0.4961; 0.5116 0.7516 0.5010; 0.6697 0.0008 0.9974; 0.8365 0.4161 0.2474; 0.8410 0.7548 0.9890", "N": "0.9980 0.9957 0.1958; 0.1720 0.2361 0.1896; 0.9981 0.1647 0.4412; 0.1529 0.4111 0.4559; 0.0002 0.0055 0.6941; 0.1566 0.2514 0.6962; 0.9999 0.1712 0.9513; 0.1782 0.4091 0.9459; 0.9986 0.5136 0.2053; 0.1612 0.7555 0.2168; 0.9933 0.6678 0.4515; 0.1471 0.9174 0.4415; 0.9966 0.4986 0.6961; 0.1660 0.7588 0.6890; 0.0031 0.6647 0.9321; 0.1570 0.9283 0.9459; 0.3345 0.0018 0.2198; 0.5006 0.2456 0.2142; 0.3298 0.1832 0.4557; 0.5174 0.4129 0.4478; 0.3331 0.9940 0.7031; 0.5065 0.2371 0.6890; 0.3250 0.1725 0.9298; 0.4998 0.4255 0.9550; 0.3460 0.5009 0.1994; 0.5020 0.7568 0.1964; 0.3296 0.6704 0.4339; 0.5153 0.9194 0.4471; 0.3188 0.5097 0.7069; 0.5024 0.7420 0.7102; 0.3398 0.6629 0.9614; 0.5012 0.9048 0.9408; 0.6687 0.9999 0.2086; 0.8296 0.2370 0.1907; 0.6724 0.1653 0.4484; 0.8328 0.4107 0.4565; 0.6689 0.9978 0.6957; 0.8355 0.2480 0.6961; 0.6747 0.1704 0.9385; 0.8205 0.4100 0.9448; 0.6576 0.5013 0.1929; 0.8391 0.7558 0.2066; 0.6823 0.6578 0.4354; 0.8351 0.9171 0.4485; 0.6814 0.5085 0.6948; 0.8289 0.7524 0.6951; 0.6616 0.6606 0.9549; 0.8451 0.9251 0.9395"}}, "run_times": ["one phase's search with PET-MAD, and its r²SCAN+rVV10 relaxations in our DFT code, 2 runs (96 atoms): 169 to 267 s each on 8 vCPUs (AMD EPYC).", "one phase's r²SCAN+rVV10 relaxations in our DFT code as a clamped film, with starts and steps from PET-MAD (96 atoms): 127 s on 8 vCPUs (AMD EPYC).", "one route's r²SCAN+rVV10 relaxations and elastic bands in our DFT code, with starts and steps from PET-MAD (96 atoms): 517 s on 8 vCPUs (AMD EPYC).", "r²SCAN+rVV10 single points in our DFT code, with a search for lower electronic states and Bader charges (96 atoms): 699 s on 8 vCPUs (Intel Xeon).", "the phases, bands and saddle relaxed again in r²SCAN, in our DFT code, with steps from PET-MAD (96 atoms): 528 s on 8 vCPUs (Intel Xeon).", "r²SCAN single points in our DFT code, with a search for lower electronic states (96 atoms): 196 s on 8 vCPUs (AMD EPYC 9755).", "the phases, bands and saddle relaxed again in PBEsol, in our DFT code, with steps from PET-MAD (96 atoms): 687 s on 8 vCPUs (AMD EPYC).", "PBEsol single points in our DFT code, with a search for lower electronic states (96 atoms): 108 s on 8 vCPUs (AMD EPYC).", "the phases, bands and saddle relaxed again in LDA, in our DFT code, with steps from PET-MAD (96 atoms): 434 s on 8 vCPUs (Intel Xeon).", "LDA single points in our DFT code, with a search for lower electronic states (96 atoms): 205 s on 8 vCPUs (AMD EPYC).", "HSE06 single points in our DFT code, with a search for lower electronic states (96 atoms): 59 s on one H100."]}